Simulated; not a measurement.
{"formula": "CaHfPt2", "space_group": "P4/mmm", "property": "plasma frequency and Fermi velocity", "method": {"name": "r²SCAN", "program": "The DFT code and BoltzTraP2 26.3.1", "known_error": "In our tests on 28 metals, its plasma frequencies missed the measured ones by 13% in the median and were mostly too high, most of all in the magnets Fe and FeSn, at 1.7 and 2.6 times the measured."}, "notes": ["BoltzTraP2 interpolated the bands from 243 irreducible k-points. The sums over the Fermi surface are at 300 K, without spin–orbit coupling. The plasma frequency is Drude's, unscreened. All electrons are taken to have one mean free path λ, which isn't calculated. Correlations that make electrons heavier are left out."], "structure": {"cell": {"a": 3.339, "c": 7.18}, "sites": [["Ca", "1a", 0, 0, 0], ["Hf", "1b", 0, 0, 0.5], ["Pt", "2h", 0.5, 0.5, 0.2939]], "relaxed_in": "r²SCAN", "starting_structure": "a calculated one from the Open Quantum Materials Database"}, "values": {"plasma_frequency_eV": 5.45, "rms_fermi_velocity_1e5_m_per_s": 6.65, "resistivity_times_mean_free_path_1e-16_ohm_m2": 12.0, "lowest_plasma_frequency_eV": 4.95, "highest_plasma_frequency_eV": 5.68, "resistivity_times_mean_free_path_along_best_axis_1e-16_ohm_m2": 11.8, "resistivity_times_mean_free_path_along_worst_axis_1e-16_ohm_m2": 12.6}, "ground_state": {"method": "r²SCAN", "program": "dft", "energy_above_hull_meV_per_atom": 11, "magnetic_order": "none"}, "notes_on_the_results": {"notes": ["The plasma frequency is 5.68 eV in the ab plane and 4.95 along c, with a root mean square of 5.45. On their own k-mesh, these sums have 0.51 states per eV and atom at the Fermi level.", "The resistivity times λ is 11.8 × 10⁻¹⁶ Ω m² in the ab plane and 12.6 along c, with a harmonic mean of 12.0."]}, "run_times": {"this_property": ["r²SCAN single point with band energies, 3 runs (4 atoms, 576 k-points): from 11 s (bands at 105 k-points) to 21 s (bands at 243 k-points) on 4 vCPUs (AMD EPYC), summing to 49 s.", "BoltzTraP2, band interpolation and Boltzmann transport, 2 runs (4 atoms, 4 bands): 11 s (105 irreducible k-points) and 17 s (243 irreducible k-points) on 4 vCPUs (AMD EPYC).", "Together these used 5.1 vCPU-minutes."]}}